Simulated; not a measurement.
{"formula": "Sc3Cu2Ga7", "space_group": "R-3m", "property": "optical response and colour of a metal", "method": {"name": "r²SCAN", "program": "dft", "known_error": "In our tests on 21 metals, its reflectance near 633 nm missed the measured one by 4 percentage points in the median, but by 19 to 28 in copper, TiN and AuAl₂, and in an earlier test by 38 in VN."}, "notes": ["The spectrum is that of independent particles, without local fields or spin–orbit coupling. The free electrons' damping isn't calculated, but taken as 0.1 eV. The transitions between bands are smeared by 0.1 eV, and their lifetimes, which would smooth peaks and dips, are left out.", "A reflectance is a flat surface's at normal incidence, and the colour is that of its mirror reflection in daylight. They and ε are means over polarisations. The film is free-standing and has that mean ε, and the sunlight is AM1.5G. The sphere is far smaller than the wavelength, and a value for a range is a mean over photon energy.", "The lowest plasmon is taken as the first energy at which ε₁ rises through zero with an ε₂ under 2, or under 5 if that zero is sharp. The strongest peak of energy loss can lie far higher. Over 8 eV ε₁ often grazes zero, so the plasmon can be many eV wide, and another zero could have counted. Its energy hasn't been tested against measurement."], "structure": {"cell": {"a": 5.254, "c": 24.443}, "sites": [["Sc", "3a", 0, 0, 0], ["Sc", "6c", 0, 0, 0.1427], ["Cu", "6c", 0, 0, 0.3362], ["Ga", "3b", 0, 0, 0.5], ["Ga", "18h", 0.162, 0.838, 0.2521]], "relaxed_in": "r²SCAN", "starting_structure": "a calculated one from the Alexandria database"}, "values": {"unscreened_plasma_energy_of_free_electrons_eV": 3.99, "least_unscreened_plasma_energy_over_polarisations_eV": 3.73, "polarisation_of_plasmon_and_onset": "none, as they are those of the mean ε", "lowest_plasmon_eV": 14.76, "interband_onset_eV": null, "reflectance_percent": {"450 nm": 59, "550 nm": 58, "633 nm": 60, "650 nm": 60}, "permittivity_at_633_nm": {"ε1": 3.9, "ε2": 34}, "interband_ε2": {"0.5 eV": 42, "0.75 eV": 26, "1 eV": 25, "1.25 eV": 30, "1.5 eV": 30, "2 eV": 33, "3 eV": 22, "5 eV": 8.8}, "colour_CIELAB": {"L*": 81, "a*": 1, "b*": 0, "C*": 1}, "sunlight_absorbed_by_an_opaque_piece_percent": 41, "daylight_through_a_10_nm_film_percent": 14, "width_of_hyperbolic_range_eV": 0.0, "absorption_of_a_small_sphere_in_water_um2_per_um3": {"400 to 700 nm": 9.7, "700 to 1350 nm": 3.7}, "mean_interband_ε2_from_800_to_2500_nm": 29}, "ground_state": {"method": "r²SCAN", "program": "dft", "energy_above_hull_meV_per_atom": 69, "magnetic_order": "none"}, "notes_on_the_results": {"notes": ["The free electrons' plasma energy is 3.99 eV (4.1 across c and 3.7 along c). The mean ε₁ first rises through zero at 0.80 eV, but with an ε₂ of 28 that is too damped to count as a plasmon. The lowest zero that is sharp, or has little loss, is the plasmon at 14.76 eV.", "Up to 8 eV, the mean ε₂ of the transitions between bands has a local peak of 35 at 1.8 eV. It is already over 1 at 0.3 eV, the lowest energy that is looked at, so no onset is given. A clear window, in which it stays under 1 just above the plasmon, is looked for only where the plasmon lies under 5 eV.", "At 633 nm, depending on the polarisation, it reflects 59% across c and 63% along c, a contrast of 5 points by the unrounded values.", "The absorption of a small sphere of it in water has no strong, clear peak between 0.5 and 5 eV, but rises to 53 μm² per μm³ by 5 eV. The sphere's plasmon needs ε₁ near −3.5 and a small ε₂.", "From 1.99 eV to 2.46 eV, ε₁ is negative for one polarisation and positive for another, and that is the widest of several such stretches. But to count as hyperbolic it has to be larger in size than ε₂ in both, and no such range is 0.05 eV wide. Within that stretch it comes nearest at 2.12 eV, where ε is 4.6 + 30i across c and −3.5 + 30i along c."]}, "run_times": {"this_property": ["r²SCAN single point with independent-particle optics (12 atoms, 320 k-points, 156 bands, k·p interpolation between the k-points): 3.0 min on 4 vCPUs (Intel Xeon)."]}}